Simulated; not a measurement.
{"formula": "Ca3Al2", "space_group": "P4_2/mnm", "property": "magnetic ground state among collinear orders", "method": {"name": "r²SCAN", "program": "dft", "known_error": "On metals with no moment on V to Ni or in an f shell in our tests, it told rightly whether a magnet has a net moment or is an antiferromagnet in 4 of 7, gave moments to 7 of 18 that have no magnetic order, and made weak magnets' moments several times too large. Its competing phases and elements may have used any of our builds. Put on one zero, their energies agreed within 0.13 meV per atom in nine of ten, but about one magnetic run in fifty ended in another state."}, "notes": ["The moments are spins alone, and a site's is that within a sphere whose radius is about 0.4 of its atom's shortest bond.", "A label such as Ca1 counts that element's sites, in the structure's order."], "caution": "Some of these results are doubtful; see the notes after them.", "structure": {"cell": {"a": 8.626, "c": 7.762}, "sites": [["Ca", "4d", 0, 0.5, 0.25], ["Ca", "4f", 0.1517, 0.1517, 0], ["Ca", "4g", 0.2916, 0.7084, 0], ["Al", "8j", 0.3864, 0.3864, 0.1833]], "relaxed_in": "r²SCAN", "starting_structure": "a calculated one from the Alexandria database"}, "values": {"magnetic_order": "antiferromagnetic", "kind_of_order_is_decided_in_this_method": true, "net_moment_μB_per_formula_unit": 0.0, "site_moments_μB": {"Ca1": [0.15, -0.15, 0.0], "Ca3": [0.05, -0.05], "Al": [0.01, -0.01]}, "list_of_orders": [{"order": "the ground state's order (spins opposed in half of the Ca1–Ca1 pairs at 7.23 Å)", "energy_meV_per_magnetic_atom": -7.9}, {"order": "spins opposed in all of the Ca2–Ca3 pairs at 3.94 Å", "energy_meV_per_magnetic_atom": -5.3}, {"order": "spins opposed in half of the Ca1–Ca1 pairs at 6.10 Å and half at 7.23 Å", "energy_meV_per_magnetic_atom": -3.1}, {"order": "parallel spins", "energy_meV_per_magnetic_atom": 0}]}, "ground_state": {"method": "r²SCAN", "program": "dft", "energy_above_hull_meV_per_atom": 18}, "notes_on_the_results": {"notes": ["By their coarse meshes of k-points, the list's energies can be several meV off.", "Spins are opposed in half of the Ca1–Ca1 pairs at 7.23 Å and in all at 7.76 Å. Each spin is spread over several atoms or lies between them. The spin density's absolute value adds up to 0.81 μB per formula unit, and the moments within atomic spheres, without their signs, to 0.14. The state that counts as parallel spins has a net moment of 0.68 μB per formula unit. DFT often gives a metal weak moments that the real one lacks, so this one's may not be real.", "This is the lowest state found from 23 collinear starts. The list's distances and energies, per magnetic atom, are from rougher runs with fewer k-points, on the structure relaxed from parallel spins. With the full k-points, and relaxed only where that promised a gain, this state lies 6.4 meV per magnetic atom below parallel spins. Relaxing this order promised next to no gain, so its structure is the one to which the parallel start relaxed. Most of the moment lies outside the spheres of the atoms that count as magnetic, so these energies aren't couplings between those atoms' spins. The list leaves out the starts that lost their opposed spins, or that were compared only on other k-points, and some higher states. On the structure relaxed from parallel spins, this order lies 6.4 meV per magnetic atom below them with the full k-points, and 8.0 below them with a finer mesh. The atoms that count as magnetic here are 1/6 of the Ca."]}}